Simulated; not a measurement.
{"formula": "C11H9F2N3O", "space_group": "P-1", "property": "electric field gradients and quadrupole couplings", "method": {"name": "r²SCAN+rVV10", "program": "dft", "known_error": "In our tests on 74 crystals, 83 quadrupole couplings of various elements lay typically 10% from the measured ones, and within 25% four times in five, though small ones can be far off."}, "notes": ["The gradients are for atoms at rest. Vzz is the tensor's principal value of largest size. A coupling is the size of eQVzz/h, for the isotope's tabulated quadrupole moment Q (Stone, IAEA, INDC(NDS)-0833, 2021). A site's number counts its element's sites in the structure's order.", "Our tests had no ²H, and no ¹⁴N in a molecule. Where water or a CH₃, NH₃ or NH₄ group turns, a measured coupling is an average, and can be far smaller.", "The remaining notes are on the crystal's structure and ground state.", "In a crystal of molecules, the gap in r²SCAN+rVV10 was typically 35 to 45% narrower than by G₀W₀ in our tests."], "values": {"sites": {"C1": {"Vzz_1e21_V_per_m2": 4.79, "asymmetry": 0.18}, "C2": {"Vzz_1e21_V_per_m2": 1.4, "asymmetry": 0.5}, "C3": {"Vzz_1e21_V_per_m2": -4.58, "asymmetry": 0.65}, "C4": {"Vzz_1e21_V_per_m2": 3.57, "asymmetry": 0.29}, "C5": {"Vzz_1e21_V_per_m2": 1.66, "asymmetry": 0.23}, "C6": {"Vzz_1e21_V_per_m2": -4.36, "asymmetry": 0.73}, "C7": {"Vzz_1e21_V_per_m2": 0.85, "asymmetry": 0.41}, "C8": {"Vzz_1e21_V_per_m2": 3.58, "asymmetry": 0.18}, "C9": {"Vzz_1e21_V_per_m2": 2.2, "asymmetry": 0.32}, "C10": {"Vzz_1e21_V_per_m2": -2.35, "asymmetry": 0.2}, "C11": {"Vzz_1e21_V_per_m2": -2.13, "asymmetry": 0.63}, "H1": {"Vzz_1e21_V_per_m2": 2.59, "asymmetry": 0.06, "isotope": "2H", "quadrupole_coupling_size_MHz": 0.179, "highest_NQR_line_MHz": 0.137}, "H2": {"Vzz_1e21_V_per_m2": 2.74, "asymmetry": 0.07, "isotope": "2H", "quadrupole_coupling_size_MHz": 0.189, "highest_NQR_line_MHz": 0.145}, "H3": {"Vzz_1e21_V_per_m2": 2.72, "asymmetry": 0.04, "isotope": "2H", "quadrupole_coupling_size_MHz": 0.188, "highest_NQR_line_MHz": 0.143}, "H4": {"Vzz_1e21_V_per_m2": 2.8, "asymmetry": 0.08, "isotope": "2H", "quadrupole_coupling_size_MHz": 0.193, "highest_NQR_line_MHz": 0.149}, "H5": {"Vzz_1e21_V_per_m2": 2.66, "asymmetry": 0.05, "isotope": "2H", "quadrupole_coupling_size_MHz": 0.184, "highest_NQR_line_MHz": 0.14}, "H6": {"Vzz_1e21_V_per_m2": 2.69, "asymmetry": 0.1, "isotope": "2H", "quadrupole_coupling_size_MHz": 0.186, "highest_NQR_line_MHz": 0.144}, "H7": {"Vzz_1e21_V_per_m2": 2.84, "asymmetry": 0.03, "isotope": "2H", "quadrupole_coupling_size_MHz": 0.196, "highest_NQR_line_MHz": 0.149}, "H8": {"Vzz_1e21_V_per_m2": 2.82, "asymmetry": 0.07, "isotope": "2H", "quadrupole_coupling_size_MHz": 0.195, "highest_NQR_line_MHz": 0.15}, "H9": {"Vzz_1e21_V_per_m2": 2.89, "asymmetry": 0.08, "isotope": "2H", "quadrupole_coupling_size_MHz": 0.2, "highest_NQR_line_MHz": 0.154}, "O": {"Vzz_1e21_V_per_m2": -17.7, "asymmetry": 0.23, "isotope": "17O", "quadrupole_coupling_size_MHz": 11.0, "highest_NQR_line_MHz": 3.26}, "N1": {"Vzz_1e21_V_per_m2": -5.88, "asymmetry": 0.63, "Vzz_axis": "at 87° to its shortest bond (to C)", "isotope": "14N", "quadrupole_coupling_size_MHz": 2.9, "highest_NQR_line_MHz": 2.63}, "N2": {"Vzz_1e21_V_per_m2": -8.85, "asymmetry": 0.8, "Vzz_axis": "at 33° to its shortest bond (to C)", "isotope": "14N", "quadrupole_coupling_size_MHz": 4.37, "highest_NQR_line_MHz": 4.15}, "N3": {"Vzz_1e21_V_per_m2": -7.7, "asymmetry": 0.07, "Vzz_axis": "at 52° to its shortest bond (to C)", "isotope": "14N", "quadrupole_coupling_size_MHz": 3.81, "highest_NQR_line_MHz": 2.92}, "F1": {"Vzz_1e21_V_per_m2": 27.2, "asymmetry": 0.23}, "F2": {"Vzz_1e21_V_per_m2": 27.4, "asymmetry": 0.23}}}, "structure": {"cell": {"a": 6.777, "b": 7.336, "c": 11.017, "alpha": 103.58, "beta": 89.84, "gamma": 110.63}, "sites": [["C", "2i", 0.0449, 0.2012, 0.2367], ["C", "2i", 0.0463, 0.2357, 0.1089], ["C", "2i", 0.0734, 0.2912, 0.868], ["C", "2i", 0.0943, 0.8092, 0.5551], ["C", "2i", 0.1195, 0.7431, 0.0816], ["C", "2i", 0.1276, 0.7687, 0.9613], ["C", "2i", 0.1354, 0.7895, 0.6857], ["C", "2i", 0.236, 0.2689, 0.0512], ["C", "2i", 0.253, 0.2976, 0.9314], ["C", "2i", 0.342, 0.8672, 0.3862], ["C", "2i", 0.4557, 0.6352, 0.3854], ["H", "2i", 0.0617, 0.298, 0.4866], ["H", "2i", 0.1014, 0.9612, 0.5588], ["H", "2i", 0.1584, 0.6481, 0.682], ["H", "2i", 0.258, 0.7497, 0.1339], ["H", "2i", 0.2818, 0.9097, 0.732], ["H", "2i", 0.3081, 0.9923, 0.3679], ["H", "2i", 0.371, 0.2702, 0.1042], ["H", "2i", 0.3981, 0.3206, 0.8853], ["H", "2i", 0.4589, 0.4662, 0.6371], ["O", "2i", 0.1927, 0.1682, 0.2779], ["N", "2i", 0.2542, 0.7743, 0.4745], ["N", "2i", 0.3252, 0.6237, 0.4754], ["N", "2i", 0.4712, 0.7827, 0.3271], ["F", "2i", 0.0873, 0.32, 0.7516], ["F", "2i", 0.3159, 0.802, 0.9128]], "relaxed_in": "r²SCAN+rVV10", "starting_structure": "a measured one from the Crystallography Open Database"}, "ground_state": {"method": "r²SCAN+rVV10", "program": "dft", "energy_above_hull_meV_per_atom": 327, "magnetic_order": "none"}, "notes_on_the_results": {"notes": ["By Löwdin's projections, N1's p orbital along the axis of Vzz holds 1.45 electrons, and the two across it 1.14 each on average; N2's p orbital along the axis of Vzz holds 1.54 electrons, and the two across it 1.13 each on average; N3's p orbital along the axis of Vzz holds 1.58 electrons, and the two across it 1.18 each on average. These counts move charge from anions to cations, so they compare only between sites with like neighbours, and to about 0.03 electron. In our tests such counts followed large changes of a gradient, but not always those of about 10%.", "The remaining notes are on the crystal's structure and ground state.", "Its volume ends 8% smaller than in the measured structure from which it began. The calculation leaves out thermal and zero-point expansion."]}, "run_times": {"this_property": ["r²SCAN+rVV10 single point with electric field gradients (52 atoms, 90 k-points): 23 s on 16 vCPUs (Intel Xeon).", "r²SCAN+rVV10 single point (52 atoms, 90 k-points): 37 s on 16 vCPUs (AMD EPYC).", "Together these used 16 vCPU-minutes."]}}